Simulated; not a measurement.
{"step": "Ru(EtCp)2* + H* → Ru(EtCp)* + EtCpH*", "covered_by": "H*, 8 in the cell, or 5.0 a nm²", "abbreviations": {"EtCpH": "1-ethylcyclopentadiene, C7H10", "EtCp": "ethylcyclopentadienyl, C7H9"}, "face": "Ru(0001)", "about": "Part of a network of reactions for the thermal atomic layer deposition of Ru on itself. The slab was cut from the crystal at rev-vdW-DF2's lattice (a = 2.711, c = 4.276 Å), and is 6.4 Å thick, with its lowest 50% of atoms held. In rev-vdW-DF2's tests of this slab with Cl, CO and an adatom, a finer k-mesh than the energies' moved an energy of adsorption by up to 0.01 eV (0.5%), a wider cell (where the site was the same) by 0.01 eV (0.6%), and more held layers by 0.07 eV (3.3%), where the percentages are of those energies' mean size.", "method": "Plane-wave PAW DFT in our DFT code. rev-vdW-DF2 made the structures and vibrations, from starts that learned potentials proposed, and r²SCAN+rVV10, optB88-vdW and RPBE are single points on those structures. optB88-vdW is close kin to rev-vdW-DF2, so their agreement shows little. RPBE has no dispersion, so it binds large fragments too weakly, to the slab and to each other. A star marks what is adsorbed. Energies are electronic, with no zero-point energy unless they say so. PET-MAD ran with D3 dispersion. The slab is Ru100, with its lowest 50 atoms held, in a cell of 1.59 nm² by 27.5 Å, with a dipole correction. Its k-mesh is 2×2 shifted for structures and 3×3 shifted for energies, which are extrapolated from a Gaussian smearing of 0.2 eV. Each energy had a search for lower electronic states. rev-vdW-DF2's also tested for a magnet, and the other methods have spin only where it found one. In a bond or a structure the slab's atoms are marked (s) and the layer's (l), and z is from the slab's highest atom under the layer alone. Atoms count as bonded within 1.22 times the sum of their covalent radii plus 0.1 Å, and hollows of different stacking aren't told apart. Wavenumbers are with the slab held still, so by the reduced mass the stretch of a bond to one of its atoms is too low, by up to about half where that atom is much the lighter. The layer is held still too, so the stretch of a heavy atom's bond to one of its light atoms can be several times too low. The layer's copies are spectators, and whatever the equation names is added to them. Every structure has that same count, which stay whole on the slab but are arranged anew, and its energy is taken against the layer alone, as its own search arranged it, which needn't be the lowest way. What is added can squeeze the spectators into the rest of a small cell, which can cost more than on a wide face at this coverage. Only a metal atom that is added, bare or in a complex, may bond to spectators, and not if one of its ligands is their like. Any other bond to one counts as another species, and so as another step. Whether such a layer would form, or last at a process's temperature, isn't tested here. Each reactant and product is at its lowest found, in a cell of its own with the whole layer. But Ru(EtCp)2* was sought by landing the free molecule, so a lower form may lie behind a barrier. A path may pass through such a form, and the values still count from the given one.", "the_layer_alone_in_rev-vdW-DF2": {"copies_by_their_bonds": {"H to 3 Ru": 8}}, "search": "The learned potential PET-MAD began 64 scans, and refined the lowest. DFT tried 4 of its lowest paths, and a lower one may exist. Moves between sites, of the spectators too, are taken to be faster than the step.", "known_errors": ["Against 15 barriers of small molecules on Ru, Rh, Ir and NiAl, derived from measurements (three are those of functionals that match molecular beams, one of them RPBE), the mean absolute error was 0.41 eV (46% of the mean size) in rev-vdW-DF2, 0.50 (55%) in r²SCAN+rVV10, 0.35 (39%) in optB88-vdW and 0.16 (18%) in RPBE. On average rev-vdW-DF2 put the 7 from the gas 0.56 eV (77%) too low, the 5 splittings on the surface 0.29 eV (31%) too low and the 3 recombinations 0.28 eV (22%) too high. In rev-vdW-DF2, 29 differences between them of over 0.2 eV (0.87 on average) were 58% off, and 86% had the right sign. So rev-vdW-DF2 missed our pass mark (0.2 eV and 25%, with differences under 50% off and 85% right in sign). RPBE met it. Trends between faces are barely tested. No measured case had a halogen, a precursor or a large ligand, or was on Mo or a silicide.", "In all 26 whole reactions that were checked against tabulated enthalpies (of metal halides, carbonyls and RuO₄), all four methods put the way from the gaseous precursor to the film too far uphill, by a mean 1.6 to 1.9 eV a molecule (47% to 57% of the mean size). Their spread doesn't show this error, and how it's shared among the steps is unknown.", "That check is of clean faces. Among spectators only two values were checked, water's binding among O on Ru and CO's barrier to burning among O on Rh (with 0.44 of a layer, against the measured 0.5), and the mean absolute error was 0.18 eV (20% of the mean size) in rev-vdW-DF2, 0.33 (37%) in r²SCAN+rVV10, 0.18 (21%) in optB88-vdW and 0.27 (30%) in RPBE. These are too few for a pass.", "A lower arrangement may exist. A fragment that is no step's reactant has seldom had such a start.", "Of 161 random states and tops on covered faces, a search twice as long from another seed found one lower by over 0.1 eV for 29 (18%), by 1.12 eV at most, and only a higher one for 25. It found one for 1 of the 2 that had none.", "In 14 random cases with no spin in the narrower cells, VASP's r²SCAN+rVV10 gave the saddles' heights over their two ends within 0.008 eV of this program's on average (1.0% of their mean size), and 0.04 eV at worst."], "outcome": "On the lowest proposed path DFT couldn't converge this step's saddle, so the barrier is only an estimate, which may be too high or too low. The top is no stationary point: DFT relaxed it with its reacting coordinates held where PET-MAD's path was highest, and with springs on any other bond within the adsorbate that was about to part. ", "in_rev-vdW-DF2": {"apart": {"Ru(EtCp)2*": "C to 1 Ru (×3); H to 1 Ru", "H*": "H to 3 Ru"}, "at_the_top": {"bonds_to_the_slab_Å": {"C25–Ru(s)": [2.48], "C26–Ru(s)": [2.29], "C28–Ru(s)": [2.14], "C30–Ru(s)": [2.34], "C32–Ru(s)": [2.17], "H34–Ru(s)": [1.79, 1.82]}, "own_bonds_Å": {"C2–C6": 1.53, "Ru1–C9": 2.13, "C6–C9": 1.5, "Ru1–C10": 2.14, "C9–C10": 1.44, "Ru1–C12": 2.15, "C10–C12": 1.44, "Ru1–C14": 2.14, "C12–C14": 1.43, "Ru1–C16": 2.09, "C9–C16": 1.45, "C14–C16": 1.44, "C18–C22": 1.52, "C22–C25": 1.51, "C25–C26": 1.43, "Ru1–C28": 2.31, "C26–C28": 1.48, "Ru1–C30": 2.36, "C28–C30": 1.48, "C25–C32": 1.48, "C30–C32": 1.49}, "bader_charge_e": -0.24, "bader_charges_e": {"Ru1": 0.55, "C2": 0.03, "C6": 0.05, "C9": -0.06, "C10": -0.11, "C12": -0.09, "C14": -0.08, "C16": -0.09, "C18": 0.02, "C22": 0.06, "C25": -0.08, "C26": -0.14, "C28": -0.25, "C30": -0.26, "C32": -0.11}, "work_function_eV": {"the_layer_alone": 5.3, "with_it": 3.81}, "wavenumbers_cm-1": "30 35 47 60 69 75 87 105 113 129 141 155 178 208 220 223 261 275 302 342 374 389 393 426 447 474 542 546 568 586 611 616 671 699 740 762 770 794 800 813 816 834 852 874 881 884 900 922 962 966 990 999 1013 1028 1032 1041 1042 1049 1053 1117 1167 1181 1207 1213 1233 1242 1244 1256 1294 1324 1336 1340 1356 1359 1369 1373 1384 1409 1418 1432 1435 1442 1443 1452 2676 2867 2876 2907 2913 2921 2930 2942 2979 2999 3011 3017 3030 3085 3105 3126 3138 3144", "to_the_nearest_spectators_Å": ["H24–H(l) 2.26", "H24–H(l) 2.34", "H29–H(l) 2.36"]}}, "notes": ["Some of the clean face's values are from a cell of another width.", "The clean face's top is no saddle.", "The two faces' tops are bound in unlike ways, so their difference includes a change of path."], "run_times": ["a search for a fragment's layers with the learned potential PET-MAD (138 atoms): 2,236 s on 16 vCPUs (AMD EPYC).", "anneals by molecular dynamics, and relaxations with a learned potential, and not DFT (108 atoms): 97 s on one shared H100.", "relaxations with a learned potential, and not DFT (108 atoms): 1 s on one shared H100.", "rev-vdW-DF2 relaxation of a slab in our DFT code, 5 runs (108 atoms): 61 to 268 s each on 16 vCPUs (AMD EPYC, Intel Xeon).", "rev-vdW-DF2 single point on a slab in our DFT code, with a search for lower electronic states, 4 runs (108 to 142 atoms): 52 to 1,559 s each on 16 vCPUs (AMD EPYC).", "a search for a fragment's poses with the learned potential PET-MAD (133 atoms): 593 s on 16 vCPUs (AMD EPYC).", "a search for a step's saddles with the learned potential PET-MAD, 2 runs (134 to 142 atoms): 5,632 to 6,675 s each on 16 vCPUs (AMD EPYC).", "a search for a fragment's poses among spectators with the learned potential PET-MAD (141 atoms): 375 s on 16 vCPUs (AMD EPYC).", "rev-vdW-DF2 search for a saddle and its ends in our DFT code, with the learned potential PET-MAD choosing the steps (142 atoms): 11,477 s on 16 vCPUs (AMD EPYC).", "r²SCAN+rVV10 single point on a slab in our DFT code, with a search for lower electronic states, 2 runs (108 to 142 atoms): 416 to 593 s each on 16 vCPUs (AMD EPYC).", "optB88-vdW single point on a slab in our DFT code, with a search for lower electronic states, 2 runs (108 to 142 atoms): 87 to 217 s each on 16 vCPUs (AMD EPYC).", "RPBE single point on a slab in our DFT code, with a search for lower electronic states, 2 runs (108 to 142 atoms): 66 to 178 s each on 16 vCPUs (AMD EPYC).", "rev-vdW-DF2 force constants of an adsorbate by finite differences in our DFT code, 6 runs (142 atoms): 1,629 to 2,346 s each on 16 vCPUs (AMD EPYC)."]}